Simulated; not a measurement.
{"formula": "Ba2Mg4AlGe3", "space_group": "P-4m2", "property": "Bader charges", "method": {"name": "r²SCAN, with Bader's analysis of the density", "program": "our DFT code", "known_error": "In our tests on over 100 crystals, our DFT code's and VASP's mean charges of an element differed by 0.01 e in the median, and by about 0.3 e at most, in perchlorates, where our DFT code's match a calculation with all the electrons."}, "notes": ["Sites are numbered by element in the order of the structure's list, and are given only where an element's atoms differ by 0.05 e or more.", "A Bader charge is not an oxidation state: in a salt it's usually smaller, and in an alloy it also counts how the atoms share the space.", "Our own script averages the atoms' charges, and gives any maximum of the density on a bond between two like atoms of a non-metal or metalloid to those atoms.", "Electrons between the atoms, as in an electride, count as an atom's unless the density has a maximum there."], "structure": {"cell": {"a": 4.64, "c": 11.673}, "sites": [["Ba", "2g", 0, 0.5, 0.2465], ["Mg", "1a", 0, 0, 0], ["Mg", "1b", 0.5, 0.5, 0], ["Mg", "2g", 0, 0.5, 0.6367], ["Al", "1c", 0.5, 0.5, 0.5], ["Ge", "1d", 0, 0, 0.5], ["Ge", "2g", 0, 0.5, 0.8679]], "relaxed_in": "r²SCAN", "starting_structure": "a calculated one from the Alexandria database"}, "values": {"mean_charges_e": {"Ba": 1.18, "Mg": 1.46, "Al": -1.14, "Ge": -2.35}, "charges_of_unlike_sites_e": {"Mg1": 1.5, "Mg2": 1.49, "Mg3": 1.42, "Ge1": -1.75, "Ge2": -2.65}, "mean_basin_volumes_Å3": {"Ba": 28.5, "Mg": 7.9, "Al": 34.3, "Ge": 42.9}}, "ground_state": {"method": "r²SCAN", "program": "our DFT code", "energy_above_hull_meV_per_atom": 63, "magnetic_order": "none"}, "run_times": {"this_property": ["Our DFT code, r²SCAN single point with Bader charges (10 atoms, 384 k-points): 31 s on 4 vCPUs (AMD EPYC)."]}}